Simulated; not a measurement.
{"formula": "Au2P7", "space_group": "C2/m", "property": "spin–orbit splittings at the band edges", "method": {"name": "r²SCAN with spin–orbit coupling", "program": "dft", "known_error": "In our tests on 11 semiconductors with no atom heavier than tellurium, r²SCAN's split-off energies were typically 5% under the measured ones (in Carrier and Wei, arXiv:cond-mat/0403409), while its gaps are usually too narrow, and its spin splittings have had only one test against measurement (Sakano et al., arXiv:1205.3005)."}, "notes": ["The bands, and so the gap, were made self-consistent with spin–orbit coupling, with no atom moved.", "The crystal has an inversion, which with time reversal keeps every level twofold, so no band's spins are split."], "values": {"r²SCAN_gap_without_the_coupling_eV": 0.67, "r²SCAN_gap_with_the_coupling_eV": 0.63, "valence_top_at": "Γ", "conduction_bottom_at": "Γ", "valence_spin_splitting_meV": 0, "valence_spin_splitting_coefficient_α_eV_Å": 0, "conduction_spin_splitting_meV": 0, "conduction_spin_splitting_coefficient_α_eV_Å": 0}, "structure": {"cell": {"a": 13.214, "b": 7.509, "c": 15.033, "beta": 108.65}, "sites": [["Au", "4i", 0.0593, 0, 0.3012], ["Au", "4i", 0.155, 0, 0.9736], ["Au", "4i", 0.2713, 0, 0.5715], ["Au", "4i", 0.4184, 0, 0.2063], ["P", "4i", 0.116, 0, 0.8025], ["P", "4i", 0.2372, 0, 0.3999], ["P", "4i", 0.3518, 0, 0.0393], ["P", "4i", 0.4662, 0, 0.6344], ["P", "8j", 0.0127, 0.2565, 0.5758], ["P", "8j", 0.0901, 0.273, 0.0218], ["P", "8j", 0.1263, 0.3479, 0.1725], ["P", "8j", 0.1892, 0.247, 0.6258], ["P", "8j", 0.2042, 0.2344, 0.7789]], "relaxed_in": "r²SCAN", "starting_structure": "a guess, made by putting other elements into another crystal's structure, and relaxing or resizing it with learned potentials"}, "ground_state": {"method": "r²SCAN", "program": "dft", "energy_above_hull_meV_per_atom": 18, "magnetic_order": "none"}, "notes_on_the_results": {"notes": ["Without the coupling, neither edge is a threefold level that lies clear of the other bands, so no split-off energy is given.", "The remaining notes are on the crystal's structure and ground state.", "At its size, the gap in r²SCAN is typically 20 to 40% too narrow, by our tests, and can be under half the real one."]}, "run_times": {"this_property": ["r²SCAN+SOC single point with band energies (36 atoms, 24 k-points, with a search for the band edges over many further k-points): 45 s on 16 vCPUs (AMD EPYC)."]}}